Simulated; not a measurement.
{"formula": "GeAsS", "space_group": "Pnna", "property": "point defect", "of": {"defect": "Se on S's site"}, "method": {"name": "HSE06 supercell at one k-point, with the atoms held where r²SCAN+rVV10 left them after a search in PBEsol, and corrected for its size", "program": "VASP 6.6.1, with our DFT code for the band gap and the permittivities, and pydefect 0.10.1 for the correction", "known_error": "This sort of defect wasn't checked systematically, but donors' levels deeper than 0.1 eV were 0.3 eV from measured ones on average, and anion vacancies' 0.5 eV."}, "notes": ["Charges from +2 to −2 were calculated, in a supercell of 48 atoms whose images lie 10.0 Å apart. There, at one mean-value k-point, away from Γ, VASP relaxed 14 defect structures with PBEsol, and then, with r²SCAN+rVV10, the best at each charge that the defect held. A relaxation stops, often at its first step in the second functional, once it is predicted to gain under 4 meV more in the first or 8 meV in the second, and that gain is counted. One that runs out of steps may have up to 50 meV left. The size correction (after Kumagai and Oba) uses a static permittivity of 6.8 to 12.2 by axis.", "An electron that might trap itself beside it wasn't sought. Only the nearest neighbours are listed, so longer bonds may be left out.", "The remaining notes are on the crystal's structure and ground state.", "The gap in r²SCAN+rVV10 is typically 20 to 30% too narrow, by our tests."], "caution": "Some of these results are doubtful; see the notes after them.", "values": {"host_band_gap_eV": 2.59, "stable_charges": null, "transition_levels": [{"charges": "0/-2", "above_valence_band_eV": null, "below_conduction_band_eV": null}]}, "structure": {"cell": {"a": 4.981, "b": 10.004, "c": 11.635}, "sites": [["Ge", "4c", 0.25, 0, 0.2373], ["Ge", "4d", 0.6909, 0.25, 0.25], ["As", "8e", 0.0814, 0.5897, 0.8751], ["S", "8e", 0.0743, 0.651, 0.3811]], "relaxed_in": "r²SCAN+rVV10", "starting_structure": "a guess, made by putting other elements into another crystal's structure, and relaxing or resizing it with learned potentials"}, "ground_state": {"method": "r²SCAN+rVV10", "program": "our DFT code", "energy_above_hull_meV_per_atom": 0, "magnetic_order": "none"}, "notes_on_the_results": {"notes": ["VASP then ran HSE06 on three of the defect's structures and on the perfect cell, with the atoms held. Those are the states that were stable in r²SCAN or might become so, and the hybrid hasn't tested any other charge. The valence-band top is the perfect cell's highest level, moved by r²SCAN's step from its k-point to the true top, and the gap of 2.6 eV is HSE06's by our DFT code.", "The study in r²SCAN has these doubts. At a charge of −2, but for the move of the conduction-band bottom to HSE06's, electrons are bound hardly more deeply than in the perfect crystal, if at all, and may lie on the host. So that charge isn't counted. The charge −1 misses being stable by 0.28 eV. But its electron is taken to move with the conduction-band bottom from r²SCAN to HSE06, which adds 0.24 eV, while those at −2 aren't, in much the same structure. So it may be stable, and its energy and levels aren't settled. Whether a charge more negative than 0 is stable isn't known, since that turns on an energy that this method can't give. The hybrid ran only on its structures, so a level beside a charge of −2 isn't settled here either.", "As the Fermi level rises through the gap, the defect's charge seems to go from 0 to −2. (0/−2) isn't settled, and came out 2.57 eV above the valence-band top and 0.01 eV below the conduction-band bottom. It takes more than one electron at once, but there the charge −1 lies 0.08 eV higher, so near that a negative U isn't shown. No positive state was found to be stable in the gap.", "Counting from the valence-band top, the study from r²SCAN+rVV10's energies, in the same gap, has (0/−2) at 2.43 eV. Not all of that study's levels are settled.", "At a charge of 0, it has 2 Ge at 2.36 to 2.38 Å, where S had 2 Ge at 2.24 Å. At a charge of −2, it has 2 Ge at 2.37 Å, where S had 2 Ge at 2.24 Å.", "That near the conduction-band bottom, and at so high a charge, (0/−2) may not lie in the gap at all, given the error of the correction for the cell's size.", "HSE06 often makes so wide a gap too narrow, by a few tenths of an eV or, in the widest, by over 2 eV, so levels may lie further from one edge or both than is given, and one just inside the true gap may be missed."]}, "run_times": {"this_property": ["Our DFT code, r²SCAN single point (24 atoms, 16 k-points): 14 s on 4 vCPUs (AMD EPYC).", "Our DFT code, r²SCAN single point (24 atoms, 72 k-points): 11 s on 16 vCPUs (AMD EPYC).", "Our DFT code, r²SCAN single point with band energies, 3 runs (24 atoms, 16 k-points): from 9 s (bands at 20 k-points) to 19 s (bands at 53 k-points) on 16 vCPUs (AMD EPYC), summing to 42 s.", "Our DFT code, r²SCAN single point with band energies, 2 runs (24 atoms): 21 s (16 k-points, bands at 10 k-points) and 26 s (32 k-points, bands at 4 k-points) on 4 vCPUs (AMD EPYC).", "Our DFT code, HSE06 single point with band energies (24 atoms, 20 k-points, bands at 5 k-points): 3.6 min on 32 vCPUs (AMD EPYC).", "Our DFT code, r²SCAN DFPT Γ-point phonons, permittivity and Born charges with their ground state (24 atoms, 36 k-points, further k-points of its own for the field's response): 3.0 min on 16 vCPUs (AMD EPYC).", "pydefect, finite-size charge corrections, 17 runs: 2 to 3 s each on 4 vCPUs, summing to 35 s.", "Its runs, timed or not, include those on the perfect crystal, and the semilocal search for the defect's structures."]}}